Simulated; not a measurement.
{"formula": "Ba3SrIrO6", "space_group": "R-3c", "property": "surface energy and band edges", "of": {"face": "(0 2 -2 1)", "terminations": ["O, with O at 0.15 Å, BaSrO (out of BaSrO2) at 0.63 Å and O at 1.08 Å beneath it as cut", "O (out of BaSrO2), with Ba at 0.91 Å, Ir at 1.01 Å, Ba at 1.11 Å, O at 1.43 Å, O at 1.58 Å, BaSrO2 at 2.05 Å and O at 2.52 Å beneath it as cut"]}, "method": {"name": "r²SCAN on a slab, with HSE06 for the band edges that are marked so", "program": "dft", "known_error": "Magnets with a gap are untested, and on ten faces of other crystals ionisation energies were on average 0.8 eV too low in r²SCAN and 0.4 eV off in HSE06, and up to 1.7 and 1.1 too low."}, "notes": ["The slab was started in the crystal's magnetic order, and no other was tried at the face.", "The moments are sizes, for each element's outermost atoms, however deep those lie. Each is within a sphere whose radius is about 0.4 of its atom's shortest bond, so a change in that bond at the face changes the value by that alone.", "The cut isn't flat, but goes round some atoms.", "The cut breaks 22.6 Ba–O (2.73 to 2.91 Å), 2.3 Ir–O (2.05 to 2.11 Å) and 1.1 Sr–O (2.48 Å) bonds per nm², for the two new faces together.", "The slab's two sides differ, so its energy and stress are their means, and any pair of numbers is in the order of the terminations.", "The slab's atoms weren't shaken in DFT, so any distortion that orders the orbitals at the face may have been missed. In our tests with a U on six faces whose ions have a choice of orbitals, shaking lowered two surface energies, by 12 and 23%.", "The slab is bare and stoichiometric. A learned potential (PET-OMat) chose its cut and starting positions, from which r²SCAN relaxed it, with its middle held. A reconstruction may have been missed.", "The values leave out spin–orbit coupling.", "The remaining notes are on the crystal's structure and ground state.", "The magnetic orders were compared without spin–orbit coupling, which is strong on Ir, and can change which is lowest.", "r²SCAN can choose the wrong magnetic order, or give one to a crystal that really has none."], "caution": "Some of these results are doubtful; see the notes after them.", "values": {"mean_surface_energy_J_per_m2": 1.05, "ionisation_energy_eV": [2.98, 1.82], "electron_affinity_eV": [2.81, 1.64], "ionisation_energy_hse06_eV": [3.67, 3.0], "electron_affinity_hse06_eV": [2.3, 1.62], "mean_tensile_surface_stress_averaged_over_directions_N_per_m": 0.2, "outer_atoms_move_out_from_slab_middle_A": [{"O": -0.2}, {"O": -0.32}], "moment_within_spheres_of_topmost_atoms_μB": [{"Ir": 0.98}, {"Ir": 1.11}], "their_moment_within_spheres_in_the_crystal_μB": [{"Ir": 0.47}, {"Ir": 0.47}]}, "structure": {"cell": {"a": 10.271, "c": 12.127}, "sites": [["Ba", "18e", 0.3638, 0, 0.25], ["Sr", "6a", 0, 0, 0.25], ["Ir", "6b", 0, 0, 0], ["O", "36f", 0.0198, 0.1721, 0.4]], "relaxed_in": "r²SCAN", "starting_structure": "a guess, made by putting other elements into another crystal's structure, and relaxing or resizing it with learned potentials", "slab": {"atoms": 110, "thickness_A": 20.9, "surface_cell": {"a": 10.01, "b": 10.03, "gamma": 61.8}}}, "ground_state": {"method": "r²SCAN", "program": "dft", "energy_above_hull_meV_per_atom": 0, "magnetic_order": "ferromagnetic", "kind_of_order_is_decided_in_this_method": false}, "notes_on_the_results": {"notes": ["Relaxing moves Sr atoms by up to 1.5 Å, so the values are of a face that has rearranged, and may no longer end as it was cut.", "HSE06 was run on a mesh that is coarse for a slab with no gap, so its band edges are less sure.", "Another cut of this face gives 1.05 J/m², as the mean of its two sides.", "The remaining notes are on the crystal's structure and ground state.", "The magnetic order is undecided, since the lowest states are too close to rank with confidence.", "A distortion to a lower symmetry strains the crystal by up to 0.7% and shifts atoms by up to 0.04 Å, which is averaged out in the structure that is given.", "Without a U, the gap in r²SCAN of a compound with moments on an open d shell can be several times too narrow."]}, "run_times": {"this_property": ["The learned potential PET-OMat, first guess at the structure, which DFT may not use (22 atoms): 8 s on 4 vCPUs (AMD EPYC).", "The learned potential PET-OMat, screening and relaxations of candidate slabs, 4 runs: from 83 s (at most 96 atoms, 1 face) to 4.5 min (at most 96 atoms, 10 faces) on 16 vCPUs (AMD EPYC), summing to 9.8 min.", "r²SCAN relaxation in a fixed cell, 11 runs (spin-polarised, cell with vacuum): from 2.6 min (44 atoms, 12 k-points, 7 steps) to 36 min (132 atoms, 8 k-points, 9 steps) on 16 vCPUs (Intel Xeon), summing to 2.6 h.", "r²SCAN single point, 24 runs (spin-polarised): from 32 s (22 atoms, 81 k-points) to 20 min (132 atoms, 8 k-points, cell with vacuum) on 16 vCPUs, summing to 2.1 h.", "r²SCAN single point, 4 runs (spin-polarised, cell with vacuum): from 16 min (110 atoms, 36 k-points) to 50 min (132 atoms, 32 k-points) on 32 vCPUs (Intel Xeon), summing to 1.9 h.", "r²SCAN single point with band energies, 5 runs (spin-polarised): from 23 s (22 atoms, 48 k-points, bands at 1 k-point) to 31 min (132 atoms, 8 k-points, bands at 17 k-points, cell with vacuum) on 16 vCPUs (Intel Xeon), summing to 65 min.", "r²SCAN single point with band energies (22 atoms, 16 k-points, bands at 1 k-point, spin-polarised): 19 s on 4 vCPUs (Intel Xeon).", "r²SCAN single point with band energies (110 atoms, 36 k-points, bands at 14 k-points, spin-polarised, cell with vacuum): 28 min on 32 vCPUs (Intel Xeon).", "HSE06 single point with band energies (22 atoms, 16 k-points, bands at 2 k-points, spin-polarised): 92 s on 16 vCPUs (AMD EPYC).", "HSE06 single point, 4 runs (spin-polarised, cell with vacuum): from 9.3 min (44 atoms, 6 k-points) to 17 min (44 atoms, 9 k-points) on 16 vCPUs (Intel Xeon), summing to 53 min.", "HSE06 single point (88 atoms, 6 k-points, spin-polarised, cell with vacuum): 17 min on 32 vCPUs (Intel Xeon).", "Together these used 192 vCPU-hours.", "These runs were for 5 cuts of its faces together."]}}